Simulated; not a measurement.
{"formula": "Pt2FeAl", "space_group": "Pmmm", "property": "orbital make-up of the electronic states", "method": {"name": "r²SCAN, with Löwdin's projections of the states", "program": "our DFT code", "known_error": "In our tests on 61 crystals, our DFT code and VASP agreed within 0.05 eV on a centre and 1 point on a share nine times in ten, but another choice of orbitals often changes a share by 10 to 60% of itself, and typically moves a centre by 0.1 eV, or by 0.3 for an early metal's d and 0.7 for a metal's p."}, "notes": ["Our DFT code projects the states on free atoms' orbitals, made orthogonal by Löwdin's method, and our own script averages over energy, so counts and shares are approximate.", "A shell's centre is the mean energy of the middle 80% of its filled states, over all its element's atoms, and its marks are the means around their 10% and 90% points. Its count includes its share of the bonds, so a formally empty shell has one too.", "Energies are from the Fermi level, and states are counted down to −12 eV, or −17 for Al 3p. A shell may have gaps between its marks, so its centre is a mean and needn't be a level. Weight in a distant band can pull a mark far out, and the centre too.", "Densities of states are of both spins, and are converged to about 5%, except beside narrow peaks and in dips. Those at the Fermi level are averaged over about 0.1 eV, so beside a steep edge they take in its tail.", "The rest of the states lies in shells that aren't named, such as most elements' outer s, or in no orbital, as between the atoms. Most metals' empty p shells aren't projected on, so their neighbours' counts and shares take in part of that weight.", "These states are calculated without spin–orbit coupling, which would split Pt 5d.", "The remaining notes are on the crystal's structure and ground state.", "r²SCAN puts the magnetic metals Cr, Fe and Co too low in energy beside many of their compounds, so one that has been made can seem unstable, most of all where that element is among its competing phases.", "r²SCAN can give a metal moments that are too large, or that the real one lacks, and can choose the wrong order."], "caution": "The crystal's structure or ground state is in some doubt; see the notes after the results.", "structure": {"cell": {"a": 2.787, "b": 3.613, "c": 5.609}, "sites": [["Pt", "2q", 0, 0, 0.2498], ["Fe", "1f", 0.5, 0.5, 0], ["Al", "1h", 0.5, 0.5, 0.5]], "relaxed_in": "r²SCAN", "starting_structure": "a calculated one from the Alexandria database"}, "values": {"filled_shells": {"Pt 5d": {"electrons_per_atom": 9.0, "centre_eV": -4.31, "lower_mark_eV": -6.6, "upper_mark_eV": -2.1}, "Fe 3d": {"electrons_per_atom": 6.5, "centre_eV": -3.6, "lower_mark_eV": -5.9, "upper_mark_eV": -0.9}, "Al 3p": {"electrons_per_atom": 2.4, "centre_eV": -5.08, "lower_mark_eV": -8.7, "upper_mark_eV": -1.1}}, "states_at_the_fermi_level_per_eV_per_atom": 0.47, "mean_states_per_eV_per_atom_in_ranges_from_the_fermi_level": {"−1.5 to 0 eV": 0.41, "−0.3 to 0 eV": 0.41, "0 to 0.3 eV": 0.54, "0 to 1.5 eV": 0.72}, "shares_at_the_fermi_level_percent": {"Fe 3d": 50, "Pt 5d": 27, "Al 3p": 11, "the rest": 13}, "states_at_the_fermi_level_per_eV_per_atom_of_its_element": {"Pt 5d": 0.25, "Fe 3d": 0.94, "Al 3p": 0.2}}, "ground_state": {"method": "r²SCAN", "program": "our DFT code", "energy_above_hull_meV_per_atom": 50, "magnetic_order": "antiferromagnetic", "kind_of_order_is_decided_in_this_method": false}, "notes_on_the_results": {"notes": ["Within 1.5 eV of the Fermi level the density of states, per eV and atom and averaged over about 0.1 eV, is highest (0.93) at +0.95 eV. Within 1.5 eV of the Fermi level it is lowest (0.33) at −1.20 eV.", "The remaining notes are on the crystal's structure and ground state.", "The magnetic order is undecided, since the lowest states are too close to rank with confidence."]}, "run_times": {"this_property": ["Our DFT code, r²SCAN single point with density of states (16 atoms, 390 k-points, 1,242-point k-mesh for the density of states, spin-polarised): 39 s on 16 vCPUs (AMD EPYC)."]}}